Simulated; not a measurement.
{"formula": "Cs2K(CO3)2", "space_group": "C2/m", "property": "magnetic ground state among collinear orders", "method": {"name": "r²SCAN", "program": "dft", "known_error": "On oxides and halides that come out as metals without a U in our tests, it told rightly whether a magnet has a net moment or is an antiferromagnet in 25 of 44, and gave moments to 32 of 38 that have no magnetic order. Its competing phases and elements may have used any of our builds. Put on one zero, their energies agreed within 0.13 meV per atom in nine of ten, but about one magnetic run in fifty ended in another state."}, "notes": ["The moments are spins alone, and a site's is that within a sphere whose radius is about 0.4 of its atom's shortest bond.", "A label such as O1 counts that element's sites, in the structure's order.", "r²SCAN can give a metal moments that are too large, or that the real one lacks, and can choose the wrong order."], "caution": "Some of these results are doubtful; see the notes after them.", "structure": {"cell": {"a": 10.703, "b": 6.035, "c": 7.19, "beta": 120.7}, "sites": [["Cs", "4i", 0.2155, 0, 0.6711], ["K", "2a", 0, 0, 0], ["C", "4i", 0.4229, 0, 0.2385], ["O", "4i", 0.2938, 0, 0.2062], ["O", "8j", 0.0129, 0.3162, 0.7476]], "relaxed_in": "r²SCAN", "starting_structure": "a calculated one from the Alexandria database"}, "values": {"magnetic_order": "ferromagnetic", "kind_of_order_is_decided_in_this_method": false, "net_moment_μB_per_formula_unit": 1.0, "magnetisation_T": 0.058, "site_moments_μB": {"O1": 0.11, "O2": 0.11}, "spin_polarisation_at_fermi_level_percent": -100, "whole_band_gap_of_the_insulating_spin_eV": 5.78, "list_of_orders": [{"order": "parallel spins", "energy_meV_per_magnetic_atom": 0}, {"order": "no moments", "energy_meV_per_magnetic_atom": 29}]}, "ground_state": {"method": "r²SCAN", "program": "dft", "energy_above_hull_meV_per_atom": 17}, "notes_on_the_results": {"notes": ["By their coarse meshes of k-points, the list's energies can be several meV off.", "The polarisation is averaged over about 0.1 eV, and is negative since it favours the minority spin.", "The magnetic order is undecided, since a rougher run with opposed spins, which are slight within the atomic spheres, ended near or below parallel spins and wasn't followed up. The values are for the lowest of the other states.", "No state is clearly lower than this one, of those found from seven collinear starts. The list's distances and energies, per O, are from rougher runs with fewer k-points, on the structure relaxed from parallel spins. With the full k-points, and relaxed only where that promised a gain, the best other state lies 29 meV per O higher. One rougher run, whose opposed spins are slight within the atomic spheres, ended 2.4 meV per O above parallel spins, and isn't counted among the other states. So parallel spins may lead by less or not at all.", "The ground state's Fermi level lies less than 0.1 eV above a gap of about 0.6 eV, with 1 electron between them for every 11 atoms, and about 0.1 eV below a gap of about 5.0 eV, with 1 hole between them for every 11 atoms. It is a half-metal, with its gap in the majority spin. The crystal's carriers and moments are those of holes in its anions' p bands. A functional without exact exchange spreads such holes too far, and so can a hybrid on the same symmetric structure. A real crystal would probably trap them, on single anions or in bonds between two, and not be a magnetic metal."]}}